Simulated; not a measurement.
{"formula": "PdAuTe4", "space_group": "C2/m", "property": "orbital make-up of the electronic states", "method": {"name": "r²SCAN+rVV10, with Löwdin's projections of the states", "program": "our DFT code", "known_error": "In our tests on 61 crystals, our DFT code and VASP agreed within 0.05 eV on a centre and 1 point on a share nine times in ten, but another choice of orbitals often changes a share by 10 to 60% of itself, and typically moves a centre by 0.1 eV, or by 0.3 for an early metal's d and 0.7 for a metal's p."}, "notes": ["Our DFT code projects the states on free atoms' orbitals, made orthogonal by Löwdin's method, and our own script averages over energy, so counts and shares are approximate.", "A shell's centre is the mean energy of the middle 80% of its filled states, over all its element's atoms, and its marks are the means around their 10% and 90% points. Its count includes its share of the bonds, so a formally empty shell has one too.", "Energies are from the Fermi level, and states are counted down to −12 eV, or −17 for Te 5s and Te 5p. A shell may have gaps between its marks, so its centre is a mean and needn't be a level. Weight in a distant band can pull a mark far out, and the centre too.", "Densities of states are of both spins, and are converged to about 5%, except beside narrow peaks and in dips. Those at the Fermi level are averaged over about 0.1 eV, so beside a steep edge they take in its tail.", "The rest of the states lies in shells that aren't named, such as most elements' outer s, or in no orbital, as between the atoms. Most metals' empty p shells aren't projected on, so their neighbours' counts and shares take in part of that weight.", "These states are calculated without spin–orbit coupling, which would split Au 5d and Te 5p."], "structure": {"cell": {"a": 12.571, "b": 4.11, "c": 7.154, "beta": 124.5}, "sites": [["Pd", "2a", 0, 0, 0], ["Au", "2d", 0, 0.5, 0.5], ["Te", "4i", 0.1463, 0, 0.4569], ["Te", "4i", 0.3697, 0, 0.0403]], "relaxed_in": "r²SCAN+rVV10", "starting_structure": "a calculated one from the Alexandria database"}, "values": {"filled_shells": {"Pd 4d": {"electrons_per_atom": 9.1, "centre_eV": -3.76, "lower_mark_eV": -5.3, "upper_mark_eV": -2.2}, "Au 5d": {"electrons_per_atom": 9.5, "centre_eV": -5.02, "lower_mark_eV": -6.1, "upper_mark_eV": -3.3}, "Te 5s": {"electrons_per_atom": 1.9, "centre_eV": -11.69, "lower_mark_eV": -13.1, "upper_mark_eV": -6.4}, "Te 5p": {"electrons_per_atom": 4.1, "centre_eV": -3.51, "lower_mark_eV": -6.3, "upper_mark_eV": -0.9}}, "states_at_the_fermi_level_per_eV_per_atom": 0.42, "mean_states_per_eV_per_atom_in_ranges_from_the_fermi_level": {"−1.5 to 0 eV": 0.46, "−0.3 to 0 eV": 0.41, "0 to 0.3 eV": 0.48, "0 to 1.5 eV": 0.55}, "shares_at_the_fermi_level_percent": {"Te 5p": 71, "Pd 4d": 13, "Au 5d": 5, "Te 5s": 4, "the rest": 6}, "states_at_the_fermi_level_per_eV_per_atom_of_its_element": {"Pd 4d": 0.33, "Au 5d": 0.14, "Te 5s": 0.025, "Te 5p": 0.45}}, "ground_state": {"method": "r²SCAN+rVV10", "program": "our DFT code", "energy_above_hull_meV_per_atom": 6, "magnetic_order": "none"}, "notes_on_the_results": {"notes": ["Within 1.5 eV of the Fermi level the density of states, per eV and atom and averaged over about 0.1 eV, is highest (0.62) at +1.25 eV. Within 1.5 eV of the Fermi level it is lowest (0.36) at −0.75 eV."]}, "run_times": {"this_property": ["Our DFT code, r²SCAN+rVV10 single point with density of states (6 atoms, 10×10×10 k-mesh, 18×18×18 k-mesh for the density of states): 64 s on 16 vCPUs (AMD EPYC)."]}}